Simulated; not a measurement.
{"formula": "Hf6PdGa2", "space_group": "P-62m", "property": "optical response and colour of a metal", "method": {"name": "r²SCAN", "program": "dft", "known_error": "In our tests on 21 metals, its reflectance near 633 nm missed the measured one by 4 percentage points in the median, but by 19 to 28 in copper, TiN and AuAl₂, and in an earlier test by 38 in VN."}, "notes": ["The spectrum is that of independent particles, without local fields or spin–orbit coupling. The free electrons' damping isn't calculated, but taken as 0.1 eV. The transitions between bands are smeared by 0.1 eV, and their lifetimes, which would smooth peaks and dips, are left out.", "A reflectance is a flat surface's at normal incidence, and the colour is that of its mirror reflection in daylight. They and ε are means over polarisations. The film is free-standing and has that mean ε, and the sunlight is AM1.5G. The sphere is far smaller than the wavelength, and a value for a range is a mean over photon energy. The dip is the lowest clear local minimum from 390 to 750 nm, and its place is only rough.", "The lowest plasmon is taken as the first energy at which ε₁ rises through zero with an ε₂ under 2, or under 5 if that zero is sharp. The strongest peak of energy loss can lie far higher. Over 8 eV ε₁ often grazes zero, so the plasmon can be many eV wide, and another zero could have counted. Its energy hasn't been tested against measurement."], "values": {"unscreened_plasma_energy_of_free_electrons_eV": 3.81, "least_unscreened_plasma_energy_over_polarisations_eV": 1.94, "polarisation_of_plasmon_and_onset": "along c", "lowest_plasmon_eV": 16.14, "interband_onset_eV": null, "reflectance_percent": {"450 nm": 54, "550 nm": 53, "633 nm": 51, "650 nm": 51}, "permittivity_at_633_nm": {"ε1": 4.9, "ε2": 21}, "dip_in_reflectance": {"wavelength_nm": 600, "reflectance_percent": 50}, "interband_ε2": {"0.5 eV": 58, "0.75 eV": 32, "1 eV": 22, "1.25 eV": 17, "1.5 eV": 19, "2 eV": 20, "3 eV": 15, "5 eV": 9.5}, "colour_CIELAB": {"L*": 77, "a*": -1, "b*": -3, "C*": 3}, "sunlight_absorbed_by_an_opaque_piece_percent": 44, "daylight_through_a_10_nm_film_percent": 21, "width_of_hyperbolic_range_eV": 0.0, "absorption_of_a_small_sphere_in_water_um2_per_um3": {"400 to 700 nm": 13, "700 to 1350 nm": 5.8}, "mean_interband_ε2_from_800_to_2500_nm": 26}, "structure": {"cell": {"a": 7.833, "c": 3.351}, "sites": [["Hf", "3f", 0.4013, 0, 0], ["Hf", "3g", 0.7328, 0, 0.5], ["Pd", "1a", 0, 0, 0], ["Ga", "2d", "1/3", "2/3", 0.5]], "relaxed_in": "r²SCAN", "starting_structure": "a calculated one from the Alexandria database"}, "ground_state": {"method": "r²SCAN", "program": "dft", "energy_above_hull_meV_per_atom": 41, "magnetic_order": "none"}, "notes_on_the_results": {"notes": ["The free electrons' plasma energy is 3.81 eV (1.9 across c and 6.0 along c). The plasmon is given for light polarised along c, where the crystal conducts best. That polarisation's ε₁ first rises through zero at 1.67 eV, but with an ε₂ of 14 that is too damped to count as a plasmon. The lowest zero that is sharp, or has little loss, is the plasmon at 16.14 eV.", "Up to 8 eV, the mean ε₂ of the transitions between bands has a local peak of 22 at 2.3 eV. For light polarised along c, the ε₂ of the transitions between bands is already over 1 at 0.3 eV, the lowest energy that is looked at, so no onset is given. A clear window, in which it stays under 1 just above the plasmon, is looked for only where the plasmon lies under 5 eV.", "At 633 nm, depending on the polarisation, it reflects 53% across c and 48% along c, a contrast of 5 points.", "Between 0.5 and 5 eV, a small sphere of it in water absorbs with its most prominent peak at 3.28 eV, where its cross-section for each volume is 43 μm² per μm³ and ε is −3.5 + 5.3i for the polarisation that absorbs most. The sphere's plasmon needs ε₁ near −3.5 and a small ε₂.", "From 0.64 eV to 1.67 eV, ε₁ is negative for one polarisation and positive for another, and that is the widest of several such stretches. But to count as hyperbolic it has to be larger in size than ε₂ in both, and no such range is 0.05 eV wide. Within that stretch it comes nearest at 1.34 eV, where ε is 12 + 21i across c and −10 + 13i along c."]}, "run_times": {"this_property": ["r²SCAN single point with independent-particle optics (9 atoms, 468 k-points, 190 bands, k·p interpolation between the k-points): 4.3 min on 4 vCPUs (Intel Xeon)."]}}